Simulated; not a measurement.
{"formula": "Li3Cd2IrO6", "space_group": "C2/m", "property": "altermagnetism and spin splitting", "method": {"name": "r²SCAN", "program": "dft", "known_error": "Its classing of a given order agreed with a second analysis for all 137 antiferromagnets in our tests, so it is as sure as the calculated order and structure."}, "notes": ["These values belong to the calculated collinear order, which may well not be the real one, and another order would have others.", "In the calculated order, spins are opposed in all of the Ir–Ir pairs at 5.13 Å and in none at 5.48 Å. The real crystal's pattern can be another.", "The values leave out spin–orbit coupling.", "The remaining notes are on the crystal's structure and ground state.", "The ground state's two gaps alone don't show whether spin–orbit coupling has inverted the bands.", "Without a U, r²SCAN can turn an insulating oxide or halide with moments into a metal.", "The magnetic orders were compared without spin–orbit coupling, which is strong on Ir, and can change which is lowest.", "r²SCAN can give a metal moments that are too large, or that the real one lacks, and can choose the wrong order."], "caution": "The crystal's structure or ground state is in some doubt; see the notes after the results.", "structure": {"cell": {"a": 5.484, "b": 9.925, "c": 5.131, "beta": 109.01}, "sites": [["Li", "2a", 0, 0, 0], ["Li", "4g", 0, 0.3698, 0], ["Cd", "4h", 0, 0.1715, 0.5], ["Ir", "2d", 0, 0.5, 0.5], ["O", "4i", 0.2727, 0, 0.7319], ["O", "8j", 0.215, 0.3594, 0.7406]], "relaxed_in": "r²SCAN", "starting_structure": "a calculated one, made by putting other elements into a structure from the Materials Project or the Crystallography Open Database and relaxing it with the learned potential PET-OMat"}, "values": {"is_altermagnet": false, "largest_spin_moment_within_a_sphere_μB": 0.87}, "ground_state": {"method": "r²SCAN", "program": "dft", "energy_above_hull_meV_per_atom": 70, "magnetic_order": "antiferromagnetic", "kind_of_order_is_decided_in_this_method": false}, "notes_on_the_results": {"notes": ["It isn't an altermagnet, since a translation takes one spin's atoms to the other's, which makes the two spins' bands the same at every k-point. None of the orders that were searched is one.", "The remaining notes are on the crystal's structure and ground state.", "The magnetic order is undecided, since the lowest states are too close to rank with confidence.", "By the formula's charges, its Ir has four 5d electrons, and in an octahedron spin–orbit coupling usually leaves such an ion with no moment (J = 0). So the real crystal may well have no moments on Ir, and no order of them. In our tests K₂OsBr₆ and Ba₂YIrO₆ kept their moments even with the coupling, though both are really non-magnetic (Warzanowski et al., doi:10.1103/PhysRevB.108.125120, 2023; and Hammerath et al., arXiv:1707.06027, 2017)."]}}